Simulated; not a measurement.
{"formula": "Fe2P2O7", "space_group": "C2/m", "property": "relaxed structure and formation energy", "method": {"name": "r²SCAN+U (U = 2.5 eV on Fe)", "program": "dft", "known_error": "On oxides and halides with a U in our tests, it missed measured formation enthalpies by 0.03 eV per atom and volumes by 1% on average. Its competing phases and elements may have used any of our builds. Put on one zero, their energies agreed within 0.13 meV per atom in nine of ten, but about one magnetic run in fifty ended in another state."}, "notes": ["A learned potential took the relaxation's first steps, and DFT finished it. No distortion of lower symmetry was looked for, except any that an order of spins or orbitals brings, so the crystal may be unstable against one.", "The hull is built from a list of measured and predicted phases of these elements, in the same method. Most of those were relaxed by a learned potential and then loosely by DFT, which in a few left the potential's cell as it was.", "The energies of the metals with a U, and of O₂, F₂ and Cl₂, each have a shift that is fitted to measured formation enthalpies.", "A label such as O1 counts that element's sites, in the structure's order.", "The formation energy is relative to Fe's fitted energy, black P (measured enthalpies usually start from red P or else from white P, which lies higher) and O₂'s fitted energy.", "Its gap is called direct or indirect in the zone of the magnetic cell, which is twice as large as the crystal's primitive cell and folds its bands.", "In our tests on oxides, the gap in r²SCAN with a U missed measured ones by 0.5 eV on average, and was about as often too wide as too narrow.", "r²SCAN+U can choose the wrong magnetic order, or give one to a crystal that really has none."], "caution": "Some of these results are doubtful; see the notes after them.", "structure": {"cell": {"a": 8.571, "b": 7.539, "c": 7.37, "beta": 123.47}, "sites": [["Fe", "4g", 0, 0.2135, 0], ["P", "4i", 0.1592, 0, 0.7491], ["O", "2c", 0, 0, 0.5], ["O", "4i", 0.0601, 0, 0.8708], ["O", "8j", 0.2314, 0.3309, 0.2082]], "relaxed_in": "r²SCAN+U (U = 2.5 eV on Fe)", "before_relaxation": {"source": "a calculated one from the Alexandria database", "space_group": "C2/m", "cell": {"a": 8.648, "b": 7.67, "c": 7.463, "beta": 123.85}, "sites": [["Fe", "4g", 0, 0.2102, 0], ["P", "4i", 0.1597, 0, 0.7492], ["O", "2c", 0, 0, 0.5], ["O", "4i", 0.0596, 0, 0.8692], ["O", "8j", 0.2312, 0.3322, 0.2075]]}}, "values": {"formation_energy_eV_per_atom": -2.147, "energy_above_hull_meV_per_atom": 84, "band_gap_eV": 3.12, "gap_is_direct": false, "least_direct_gap_eV": 3.15, "density_g_per_cm3": 2.39, "volume_Å3_per_atom": 18.05, "magnetic_order": "antiferromagnetic", "kind_of_order_is_decided_in_this_method": true, "net_moment_μB_per_formula_unit": 0.0, "dimensions_of_bonding": 3, "is_polar": false, "nearest_neighbours_Å": {"P–O": 1.51, "Fe–O": 1.93}, "neighbours": {"Fe": "4 O (2 at 1.93 and 2 at 2.07 Å) [FeO₄, with angles of 78, 108, 113 and 125°]", "P": "4 O (2 at 1.51, 1 at 1.54 and 1 at 1.57 Å)", "O1": "2 P at 1.57 Å (180° apart)", "O2": "1 P at 1.54 Å and 2 Fe at 2.07 Å", "O3": "1 P at 1.51 Å and 1 Fe at 1.93 Å (P–O–Fe 143°)"}, "shortest_distances_of_other_pairs_Å": {"Fe–Fe": 3.22}, "lowest_mixture_of_other_formulas": [{"formula": "Fe3(PO4)2", "space_group": "P2_1/c", "share_of_atoms": 0.591, "formation_energy_eV_per_atom": -2.156, "structure_is_from": "the Materials Project"}, {"formula": "FeP2O6", "space_group": "C2/c", "share_of_atoms": 0.409, "formation_energy_eV_per_atom": -2.291, "structure_is_from": "the Materials Project"}], "energy_above_that_mixture_meV_per_atom": 64}, "measured": ["Measured on Fe2P2O7 (P21/c): volume 11.11 Å³/atom (298 K, diffraction).", "Measured on Fe2P2O7 (P21/c): volume 10.37 Å³/atom (296 K, diffraction)."], "notes_on_the_results": {"notes": ["Through its 4 O, Fe shares an edge with 1 Fe, and corners with 4 P. Through its 4 O, P shares corners with 4 Fe and 1 P (P–O–P 180°).", "The crystal lies 84 meV per atom above another structure of this formula, a measured one (COD 4000291) in space group P2_1/c. That structure has a formation energy of −2.231 eV per atom and 11.1 Å³ per atom, and is listed with 22 atoms in its primitive cell. On its own mesh of k-points, that structure's gap is 3.4 eV in r²SCAN+U (a full calculation may find another magnetic order, and a gap that differs by about 1 eV).", "Occupations of the d shells' natural orbitals, out of 1 for each spin, with U = 2.5 eV on Fe: Fe, majority 1.00 × 2, 0.99 × 3 and minority 0.98, 0.09, 0.08, 0.05, 0.04.", "The electrons with a U may settle in several states, and this is the lowest that a search found in this cell."]}, "run_times": {"relaxation_and_ground_state": ["The learned potential PET-OMat, first guess at the structure, which DFT may not use (11 atoms): 11 s on 4 vCPUs (AMD EPYC).", "r²SCAN+U single point, 12 runs: from 7 s (11 atoms, 45 k-points, light settings) to 18 s (22 atoms, 24 k-points, spin-polarised, light settings) on 4 vCPUs, summing to 2.6 min.", "r²SCAN+U single point, 13 runs (spin-polarised): from 4 s (22 atoms, 18 k-points, light settings) to 28 s (22 atoms, 126 k-points) on 16 vCPUs, summing to 2.0 min.", "r²SCAN+U search for the lowest filling of the orbitals, 2 runs (spin-polarised, light settings): 16 s (22 atoms, 8 k-points) and 27 s (11 atoms, 12 k-points) on 4 vCPUs.", "r²SCAN+U relaxation (11 atoms, 45 k-points, spin-polarised, 8 steps): 17 s on 16 vCPUs (AMD EPYC).", "r²SCAN+U single point with band energies, 2 runs (22 atoms, 126 k-points, spin-polarised): 39 s (bands at 29 k-points) and 70 s (bands at 106 k-points) on 16 vCPUs.", "Together these used 79 vCPU-minutes."]}}